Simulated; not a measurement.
{"material": "amorphous SiO₂/largely crystalline HfO₂ with an oxide layer of Nb, at 3.6×10¹⁴ cations/cm²", "family": "thinner and thicker dipole layers between amorphous silica and largely crystalline hafnia", "design": {"dopant": "Nb", "codopant": null, "share": 50, "cations": 4}, "added_cations_1e14_per_cm2": {"Nb": 3.63}, "method": "Learned potentials made this structure. NEP89 quenched the two films, and PET-MAD relaxed them, and then, with every mass set to 25 u, melted the middle of the stack at 5000 K, held it at 3200 K for 4.5 ps, cooled it to 1400 K in 9 ps and then to 100 K, and relaxed it. r²SCAN at 500 eV (PAW, Γ point, dipole correction) then relaxed it for up to 12 steps, towards 0.12 eV/Å. Atoms tagged 0 stayed where the potentials put them, and those tagged 2 moved as one body. The undoped stacks' and crystalline oxides' values were calculated beforehand in the DFT code, with the same PAW files. A threshold shift is the vacuum step of a blank, which is the same stack with a layer of HfO₂, less this stack's. The blank's layer has as many cations as this one. What HSE06 adds to the blank is taken from a blank with eight. No cell was tested for whether bonds still join the silica to the hafnia.", "check_against_measurements": "At this dose the method failed its check. With La, Al and Y, mean shifts from the blank were 0.165 V off, where predicting no shift gives 0.166, though the three came out in the measured order. From the stack with no layer, which wasn't the check's zero, they were 0.05 V off. The measured values were interpolated or scaled from other doses, and the other elements and quantities are unchecked at this one. No measured shift was compared for Nb.", "limits": "There is no silicon channel, gate metal or fixed charge, and the layer was put at the interface by hand. The potentials have no explicit long-range electrostatics. PET-MAD's energies favour large dipoles more than r²SCAN's do, so it probably exaggerates differences between layers. The slab's free faces can set its gap. The melt's height is fixed by an assumed volume for each oxide, which the added thickness mostly repeats.", "note": "This is one small glass. Its step scatters from glass to glass by 0.6 to 1.2 V, depending on the layer, so only the mean of many is a prediction. A state's shares are as the DFT code divides it among the atoms, and another division would give other shares.", "zero_of_the_shifts": "The blank only adds HfO₂ to HfO₂, which should shift nothing, yet its vacuum step lies 0.21 ± 0.05 V from that of the stack with no layer, for an unknown cause. So the zero of these shifts is unsure by about that much, and those from the blank were mostly more negative than the measured ones.", "threshold_shift_of_all_cells_V": {"mean": -0.245, "standard_error": 0.067, "cells": 128, "mean_from_the_stack_with_no_layer": -0.032}, "r2SCAN": {"vacuum_step_hafnia_less_silica_eV": -1.335, "slab_gap_eV": 3.346, "highest_filled_state_shares": {"Si": 0.0, "O": 0.96, "Hf": 0.04, "Nb": 0.0}, "lowest_empty_state_shares": {"Si": 0.03, "O": 0.34, "Hf": 0.0, "Nb": 0.63}, "threshold_shift_V": 0.403, "largest_force_left_eV_per_angstrom": 0.1, "dopants": {"Nb": {"effective_coordination_number": 4.75, "oxygen_bond_angstrom": 1.917, "share_of_its_oxygens_on_Si": 0.45, "share_of_its_oxygens_on_Hf": 0.55}}, "Si_O_Si_bridges": 41, "oxygens_on_one_Si": 14, "O_O_bonds": 0}, "structure_from_the_learned_potentials": {"cell_angstrom": [10.5, 10.5, 28.0], "elements": "Si O Si O O Si Si O Si O O O O Si O Si O O O O Si O Si O O Si Si Si O O O O Si O O Si O O O Si O O O Si O Si O O O O O O O Si Si O O O O O O O Si Si Si O Si O O Si O O O Hf O O O Hf Hf O Hf O O O O O O O O O O Hf O O O Hf O O O Hf O O O O O Hf O O O Hf O Hf O Hf Hf O Hf O O O O O Hf Hf O Hf Hf O O O Hf O Hf Hf O O Hf O O O Hf O Hf Hf O O O O O Nb O Nb O Nb O Nb O O", "tags": "00001100011011111111101000011110101011010100110101001100111000000000110012211121221212212221111111212211222122122122121112221111221221122122211111111111111111", "positions_angstrom": [[4.75, 7.036, 8.637], [2.42, 5.132, 5.891], [0.911, 1.338, 6.156], [9.968, 1.146, 5.387], [6.68, 1.795, 14.257], [7.234, 5.57, 9.255], [4.015, 5.354, 6.269], [6.361, 6.863, 8.847], [9.177, 10.267, 5.82], [10.123, 8.312, 9.701], [9.989, 9.087, 12.404], [8.077, 5.046, 7.99], [6.555, 4.501, 12.684], [3.378, 10.482, 13.54], [6.033, 4.647, 9.856], [9.589, 8.037, 11.22], [2.774, 4.873, 10.142], [7.939, 8.05, 11.258], [4.658, 1.378, 9.629], [2.122, 8.135, 9.885], [1.426, 4.796, 9.27], [4.184, 5.686, 7.878], [3.588, 1.202, 10.816], [8.884, 2.545, 8.102], [4.571, 6.675, 5.481], [6.017, 2.934, 6.244], [1.333, 4.062, 6.485], [9.124, 9.425, 13.77], [4.22, 5.366, 14.109], [7.303, 2.828, 11.119], [2.025, 0.642, 14.074], [9.097, 10.41, 7.46], [9.698, 5.139, 11.207], [2.568, 8.235, 5.5], [2.443, 2.345, 10.863], [8.727, 3.839, 7.129], [9.564, 1.045, 9.952], [4.499, 10.379, 14.714], [7.56, 3.459, 6.039], [6.802, 8.474, 12.35], [10.188, 4.301, 6.492], [8.614, 1.281, 12.299], [1.618, 2.688, 5.65], [0.97, 7.788, 8.853], [0.963, 6.192, 8.68], [8.165, 1.407, 10.759], [4.386, 8.223, 7.577], [9.453, 4.209, 12.479], [6.209, 0.022, 7.496], [7.089, 0.802, 9.688], [0.701, 8.116, 7.318], [10.209, 9.089, 5.3], [0.188, 4.308, 10.201], [2.994, 3.812, 11.318], [6.171, 10.5, 5.866], [0.667, 1.459, 7.756], [8.326, 5.553, 10.437], [4.555, 3.453, 11.562], [4.32, 7.174, 10.174], [5.818, 1.536, 5.405], [7.659, 10.104, 5.29], [1.819, 3.884, 8.006], [4.148, 8.184, 5.954], [5.887, 1.155, 8.606], [1.2, 8.951, 6.014], [4.926, 4.071, 5.852], [9.696, 1.158, 8.346], [5.078, 9.391, 5.365], [10.253, 6.601, 11.656], [6.07, 3.902, 11.264], [1.77, 10.483, 6.026], [5.759, 2.565, 7.815], [1.157, 8.997, 16.604], [4.342, 2.361, 22.286], [0.342, 9.365, 20.697], [3.03, 8.982, 12.87], [1.613, 0.577, 19.108], [2.247, 5.823, 18.287], [7.008, 7.611, 21.183], [1.3, 6.486, 14.545], [4.345, 5.86, 22.284], [3.199, 0.612, 22.707], [6.922, 0.701, 19.1], [5.641, 7.61, 22.655], [2.258, 4.477, 12.573], [0.344, 5.863, 20.697], [5.592, 9.364, 20.699], [9.397, 8.306, 18.127], [0.389, 4.111, 22.652], [8.118, 2.361, 20.894], [8.12, 5.862, 20.892], [8.095, 3.032, 13.303], [6.847, 2.506, 16.876], [2.676, 4.992, 16.456], [4.021, 6.64, 18.381], [5.781, 5.86, 18.273], [9.529, 3.531, 18.104], [9.637, 0.433, 18.162], [8.448, 4.112, 22.705], [9.073, 6.376, 18.694], [5.59, 2.363, 20.698], [3.2, 7.612, 22.706], [4.474, 1.418, 17.489], [1.588, 7.648, 19.09], [0.339, 2.36, 20.694], [9.594, 2.36, 22.282], [3.198, 4.112, 22.71], [4.362, 2.65, 15.288], [5.64, 4.11, 22.654], [9.596, 9.361, 22.285], [0.263, 6.156, 17.413], [9.593, 5.86, 22.282], [0.392, 0.613, 22.654], [8.33, 3.732, 16.539], [1.757, 4.112, 21.181], [2.87, 9.362, 20.895], [0.573, 1.563, 15.027], [5.592, 5.861, 20.698], [1.373, 1.896, 16.869], [5.78, 6.128, 16.199], [1.72, 3.942, 18.969], [8.45, 0.614, 22.709], [4.344, 9.362, 22.284], [7.007, 0.612, 21.184], [4.501, 3.978, 18.094], [7.903, 9.873, 18.054], [0.212, 7.486, 15.864], [6.874, 10.307, 16.483], [2.867, 2.362, 20.896], [2.871, 5.861, 20.895], [5.788, 2.443, 18.615], [5.64, 0.613, 22.656], [1.757, 0.611, 21.18], [0.706, 9.399, 18.499], [6.846, 4.196, 19.088], [8.119, 9.362, 20.901], [1.759, 7.612, 21.181], [9.23, 8.126, 14.792], [8.45, 7.609, 22.709], [0.391, 7.613, 22.653], [7.006, 4.112, 21.181], [1.606, 3.338, 14.81], [0.372, 2.224, 18.618], [3.23, 2.965, 16.81], [8.08, 5.65, 17.254], [9.763, 0.135, 14.605], [9.362, 2.784, 15.039], [7.523, 4.564, 14.844], [4.055, 0.882, 12.344], [3.567, 8.683, 11.072], [7.152, 7.382, 18.988], [6.035, 5.718, 14.414], [6.371, 7.22, 13.345], [2.366, 4.978, 14.404], [3.0, 10.278, 10.315], [5.654, 1.146, 15.577], [7.538, 9.517, 13.355], [5.45, 9.002, 11.618]]}, "structure_after_r2SCAN": {"cell_angstrom": [10.5, 10.5, 28.0], "elements": "Si O Si O O Si Si O Si O O O O Si O Si O O O O Si O Si O O Si Si Si O O O O Si O O Si O O O Si O O O Si O Si O O O O O O O Si Si O O O O O O O Si Si Si O Si O O Si O O O Hf O O O Hf Hf O Hf O O O O O O O O O O Hf O O O Hf O O O Hf O O O O O Hf O O O Hf O Hf O Hf Hf O Hf O O O O O Hf Hf O Hf Hf O O O Hf O Hf Hf O O Hf O O O Hf O Hf Hf O O O O O Nb O Nb O Nb O Nb O O", "tags": "00001100011011111111101000011110101011010100110101001100111000000000110012211121221212212221111111212211222122122122121112221111221221122122211111111111111111", "positions_angstrom": [[4.75, 7.036, 8.637], [2.42, 5.132, 5.891], [0.911, 1.338, 6.156], [9.968, 1.146, 5.387], [6.792, 1.587, 14.232], [7.228, 5.562, 9.253], [4.015, 5.354, 6.269], [6.361, 6.863, 8.847], [9.177, 10.267, 5.82], [10.177, 8.343, 9.749], [10.019, 9.006, 12.464], [8.077, 5.046, 7.99], [6.535, 4.445, 12.669], [3.4, 10.331, 13.494], [6.035, 4.618, 9.842], [9.62, 8.004, 11.243], [2.721, 4.853, 10.18], [7.972, 8.012, 11.269], [4.665, 1.37, 9.633], [2.212, 8.081, 9.777], [1.392, 4.787, 9.27], [4.184, 5.686, 7.878], [3.568, 1.139, 10.782], [8.884, 2.545, 8.102], [4.571, 6.675, 5.481], [6.017, 2.934, 6.244], [1.333, 4.062, 6.485], [9.134, 9.287, 13.827], [4.217, 5.316, 14.106], [7.272, 2.77, 11.121], [2.042, 0.453, 14.05], [9.097, 10.41, 7.46], [9.684, 5.099, 11.196], [2.568, 8.235, 5.5], [2.427, 2.285, 10.841], [8.727, 3.839, 7.129], [9.565, 1.035, 9.946], [4.547, 10.179, 14.624], [7.56, 3.459, 6.039], [6.829, 8.408, 12.366], [10.188, 4.301, 6.492], [8.629, 1.222, 12.275], [1.618, 2.688, 5.65], [0.97, 7.788, 8.853], [0.896, 6.182, 8.705], [8.164, 1.365, 10.746], [4.386, 8.223, 7.577], [9.423, 4.172, 12.467], [6.209, 0.022, 7.496], [7.087, 0.772, 9.678], [0.701, 8.116, 7.318], [10.209, 9.089, 5.3], [0.153, 4.256, 10.181], [2.959, 3.751, 11.315], [6.171, 10.5, 5.866], [0.667, 1.459, 7.756], [8.305, 5.525, 10.446], [4.529, 3.421, 11.543], [4.351, 7.118, 10.192], [5.818, 1.536, 5.405], [7.659, 10.104, 5.29], [1.819, 3.884, 8.006], [4.148, 8.184, 5.954], [5.887, 1.155, 8.606], [1.2, 8.951, 6.014], [4.926, 4.071, 5.852], [9.696, 1.158, 8.346], [5.078, 9.391, 5.365], [10.273, 6.55, 11.628], [6.046, 3.862, 11.244], [1.77, 10.483, 6.026], [5.759, 2.565, 7.815], [1.195, 8.664, 16.582], [4.36, 2.023, 22.239], [0.36, 9.026, 20.651], [3.042, 8.844, 12.808], [1.655, 0.256, 19.056], [2.257, 5.506, 18.283], [7.026, 7.273, 21.136], [1.193, 6.221, 14.634], [4.363, 5.521, 22.238], [3.217, 0.273, 22.661], [6.929, 0.363, 19.049], [5.659, 7.271, 22.609], [2.212, 4.337, 12.607], [0.362, 5.525, 20.651], [5.61, 9.025, 20.652], [9.442, 7.94, 17.961], [0.407, 3.772, 22.606], [8.136, 2.023, 20.848], [8.138, 5.523, 20.846], [8.076, 2.964, 13.262], [6.91, 2.187, 16.848], [2.731, 4.762, 16.446], [4.035, 6.336, 18.396], [5.772, 5.548, 18.249], [9.535, 3.171, 18.042], [9.652, 0.077, 18.189], [8.466, 3.773, 22.659], [9.105, 6.028, 18.678], [5.608, 2.024, 20.652], [3.218, 7.274, 22.66], [4.494, 1.14, 17.388], [1.592, 7.328, 19.058], [0.357, 2.022, 20.648], [9.612, 2.022, 22.235], [3.216, 3.774, 22.664], [4.508, 2.434, 15.226], [5.658, 3.772, 22.608], [9.614, 9.022, 22.239], [0.276, 5.784, 17.434], [9.611, 5.522, 22.236], [0.41, 0.274, 22.608], [8.347, 3.461, 16.488], [1.775, 3.773, 21.135], [2.888, 9.024, 20.849], [0.603, 1.418, 14.963], [5.61, 5.522, 20.651], [1.384, 1.614, 16.807], [5.824, 6.003, 16.198], [1.743, 3.606, 18.938], [8.468, 0.275, 22.663], [4.362, 9.023, 22.238], [7.025, 0.273, 21.137], [4.561, 3.687, 17.995], [7.898, 9.518, 18.013], [0.092, 7.233, 15.953], [6.922, 10.018, 16.443], [2.885, 2.024, 20.85], [2.889, 5.522, 20.849], [5.808, 2.12, 18.557], [5.658, 0.275, 22.61], [1.775, 0.272, 21.134], [0.737, 9.091, 18.463], [6.872, 3.867, 19.046], [8.137, 9.023, 20.855], [1.777, 7.273, 21.134], [9.201, 7.962, 14.802], [8.468, 7.27, 22.662], [0.409, 7.274, 22.607], [7.024, 3.773, 21.134], [1.841, 3.094, 14.836], [0.397, 1.893, 18.571], [3.277, 2.693, 16.683], [8.113, 5.346, 17.222], [9.767, -0.01, 14.68], [9.441, 2.7, 14.944], [7.43, 4.343, 14.858], [4.029, 0.771, 12.302], [3.616, 8.657, 11.022], [7.202, 7.077, 18.958], [6.045, 5.629, 14.41], [6.407, 7.137, 13.347], [2.393, 4.84, 14.434], [2.994, 10.235, 10.236], [5.745, 0.901, 15.514], [7.561, 9.435, 13.389], [5.49, 8.954, 11.622]]}, "run_times": ["melt and quench of 2 cells with the learned potential PET-MAD, 64 runs (158 atoms): 1,985 to 5,702 s each on 4 vCPUs (AMD EPYC, Intel Xeon).", "r²SCAN relaxation, 128 runs (158 atoms): 85 to 743 s each on 16 vCPUs (AMD EPYC, Intel Xeon).", "HSE06 single point, 4 runs (158 atoms): 402 to 542 s each on 16 vCPUs (AMD EPYC)."]}